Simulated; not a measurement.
{"formula": "ScRh3Al2", "space_group": "P4/mmm", "property": "orbital make-up of the electronic states", "method": {"name": "r²SCAN, with Löwdin's projections of the states", "program": "our DFT code", "known_error": "In our tests on 61 crystals, our DFT code and VASP agreed within 0.05 eV on a centre and 1 point on a share nine times in ten, but another choice of orbitals often changes a share by 10 to 60% of itself, and typically moves a centre by 0.1 eV, or by 0.3 for an early metal's d and 0.7 for a metal's p."}, "notes": ["Our DFT code projects the states on free atoms' orbitals, made orthogonal by Löwdin's method, and our own script averages over energy, so counts and shares are approximate.", "A shell's centre is the mean energy of the middle 80% of its filled states, over all its element's atoms, and its marks are the means around their 10% and 90% points. Its count includes its share of the bonds, so a formally empty shell has one too.", "Energies are from the Fermi level, and states are counted down to −12 eV, or −17 for Sc 3d and Al 3p. A shell may have gaps between its marks, so its centre is a mean and needn't be a level. Weight in a distant band can pull a mark far out, and the centre too.", "Densities of states are of both spins, and are converged to about 5%, except beside narrow peaks and in dips. Those at the Fermi level are averaged over about 0.1 eV, so beside a steep edge they take in its tail.", "The rest of the states lies in shells that aren't named, such as most elements' outer s, or in no orbital, as between the atoms. Most metals' empty p shells aren't projected on, so their neighbours' counts and shares take in part of that weight.", "The d shell of Sc is wide enough to take in part of the neighbours' states, so its weight in the filled states and at the Fermi level can be too high."], "caution": "The crystal's structure or ground state is in some doubt; see the notes after the results.", "values": {"filled_shells": {"Sc 3d": {"electrons_per_atom": 1.8, "centre_eV": -3.01, "lower_mark_eV": -4.9, "upper_mark_eV": -0.9}, "Rh 4d": {"electrons_per_atom": 8.5, "centre_eV": -3.28, "lower_mark_eV": -5.2, "upper_mark_eV": -1.8}, "Al 3p": {"electrons_per_atom": 2.1, "centre_eV": -4.41, "lower_mark_eV": -7.6, "upper_mark_eV": -1.4}}, "states_at_the_fermi_level_per_eV_per_atom": 0.27, "mean_states_per_eV_per_atom_in_ranges_from_the_fermi_level": {"−1.5 to 0 eV": 0.26, "−0.3 to 0 eV": 0.2, "0 to 0.3 eV": 0.4, "0 to 1.5 eV": 0.55}, "shares_at_the_fermi_level_percent": {"Rh 4d": 54, "Al 3p": 20, "Sc 3d": 15, "the rest": 10}, "states_at_the_fermi_level_per_eV_per_atom_of_its_element": {"Sc 3d": 0.25, "Rh 4d": 0.29, "Al 3p": 0.16}}, "structure": {"cell": {"a": 3.056, "c": 9.178}, "sites": [["Sc", "1a", 0, 0, 0], ["Rh", "1d", 0.5, 0.5, 0.5], ["Rh", "2h", 0.5, 0.5, 0.1817], ["Al", "2g", 0, 0, 0.3386]], "relaxed_in": "r²SCAN", "starting_structure": "a calculated one from the Alexandria database"}, "ground_state": {"method": "r²SCAN", "program": "our DFT code", "energy_above_hull_meV_per_atom": 52, "magnetic_order": "none"}, "notes_on_the_results": {"notes": ["Within 1.5 eV of the Fermi level the density of states, per eV and atom and averaged over about 0.1 eV, is highest (0.69) at +1.45 eV. Within 1.5 eV of the Fermi level it is lowest (0.16) at −0.45 eV.", "The remaining notes are on the crystal's structure and ground state.", "Another structure of this formula, one from Alexandria in space group P-3m1, lies 47 meV per atom below the crystal."]}, "run_times": {"this_property": ["Our DFT code, r²SCAN single point with density of states (6 atoms, 576 k-points, 3,087-point k-mesh for the density of states): 41 s on 4 vCPUs (Intel Xeon)."]}}